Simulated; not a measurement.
{"formula": "Rb3WI2F6", "space_group": "C2/m", "property": "effective masses", "method": {"name": "r²SCAN+U without spin–orbit coupling or phonons, as the bare bands' conductivity masses, averaged over each edge's carriers at 300 K", "program": "The DFT code and BoltzTraP2 26.3.1"}, "notes": ["A carrier's mass is the harmonic mean over directions.", "The distance to the next band is the least at one k-point, among the states within 0.1 eV of the edge.", "A density-of-states mass is that of one band with both spins which would hold as many carriers.", "Spin–orbit coupling on its heavy atoms can change the masses markedly.", "The moments are held in their order, which a real crystal may have lost at 300 K. Another order, even of nearly the same energy, can halve or double a heavy mass.", "Values are capped at 50 mₑ. A heavier mass is only rough, and the interpolation's noise can make it far too light.", "These masses can depend strongly on the U, and with the same U two codes differed by a quarter in one of our tests. Real carriers in such a crystal may hop as small polarons, which are left out.", "The remaining notes are on the crystal's structure and ground state.", "The gap in r²SCAN+U may be too narrow, but a U on Mo or W can also open a gap in a crystal that is really a metal.", "The magnetic orders were compared without spin–orbit coupling, which is strong on W, and can change which is lowest.", "r²SCAN+U can choose the wrong magnetic order, or give one to a crystal that really has none.", "A U can give moments to a compound with one d electron that really has none, as it does the metal SrVO₃, and VO₂, whose ions really pair."], "caution": "Some of these results are doubtful; see the notes after them.", "structure": {"cell": {"a": 17.261, "b": 8.078, "c": 5.634, "beta": 90.81}, "sites": [["Rb", "2a", 0, 0, 0], ["Rb", "4f", 0.25, 0.25, 0.5], ["W", "2d", 0, 0.5, 0.5], ["I", "4i", 0.1991, 0, 0.9971], ["F", "4i", 0.3878, 0, 0.4983], ["F", "8j", -0.0017, 0.3273, 0.7268]], "relaxed_in": "r²SCAN+U (U = 3 eV on W)", "starting_structure": "a calculated one from the Alexandria database"}, "values": {"electron_mass_mₑ": 42, "electron_masses_by_direction_mₑ": {"along c": 16, "along b": "over 50", "along a": "over 50"}, "electron_density_of_states_mass_mₑ": 13, "effective_density_of_conduction_states_at_300_K_per_cm3": 1.2e+21, "conduction_bottom_at": "Γ", "distance_to_the_next_conduction_band_of_its_spin_eV": 0.0, "distance_to_the_conduction_bottom_of_the_other_spin_eV": 0.48, "hole_mass_mₑ": 3.4, "hole_masses_by_direction_mₑ": {"along b": 1.5, "along c": 4.8, "along a": "over 50"}, "hole_density_of_states_mass_mₑ": 4.0, "effective_density_of_valence_states_at_300_K_per_cm3": 2e+20, "valence_top_at": "Γ", "distance_to_the_next_valence_band_of_its_spin_eV": 0.1, "distance_to_the_valence_top_of_the_other_spin_eV": 0.0}, "ground_state": {"method": "r²SCAN+U", "program": "dft", "energy_above_hull_meV_per_atom": 76, "magnetic_order": "ferromagnetic", "kind_of_order_is_decided_in_this_method": false}, "notes_on_the_results": {"notes": ["Electrons, whose edge lies at Γ: 16.0 mₑ along c, 130 along b and 490 along a, with a harmonic mean of 41.6. Their density-of-states mass, that of one band with both spins which would hold as many carriers as all their valleys do, is 13.1 mₑ. At the edge's own wavevector, the next band of its spin lies 0.02 eV higher. Among the states within 0.1 eV of the edge, that vertical distance falls to zero. The other spin's edge lies about 0.48 eV higher.", "Holes, whose edge lies at Γ: 1.48 mₑ along b, 4.85 along c and 77 along a, with a harmonic mean of 3.36. Their density-of-states mass, that of one band with both spins which would hold as many carriers as all their valleys do, is 4.04 mₑ. At the edge's own wavevector, the next band of its spin lies 0.51 eV lower. Among the states within 0.1 eV of the edge, that vertical distance falls to about 0.10 eV. The other spin's edge lies at about the same level.", "The remaining notes are on the crystal's structure and ground state.", "The magnetic order is undecided, since the lowest states are too close to rank with confidence."], "on_the_method": {"known_error": "We have no test on magnets or on bands as narrow as its electrons' and holes', whose masses depend strongly on the functional and the U, and whose real carriers often hop as small polarons."}}, "run_times": {"this_property": ["r²SCAN+U single point with band energies, 5 runs (12 atoms, 120 k-points, spin-polarised): from 19 s (bands at 46 k-points) to 47 s (bands at 320 k-points) on 16 vCPUs (Intel Xeon), summing to 2.8 min.", "BoltzTraP2, band interpolation and Boltzmann transport (12 atoms, 8 bands, 302 irreducible k-points): 3 s on 4 vCPUs (AMD EPYC).", "Together these used 44 vCPU-minutes."]}}